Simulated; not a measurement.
{"formula": "CaGa2Ge2", "space_group": "P-3m1", "property": "orbital make-up of the electronic states", "method": {"name": "r²SCAN, with Löwdin's projections of the states", "program": "our DFT code", "known_error": "In our tests on 61 crystals, our DFT code and VASP agreed within 0.05 eV on a centre and 1 point on a share nine times in ten, but another choice of orbitals often changes a share by 10 to 60% of itself, and typically moves a centre by 0.1 eV, or by 0.3 for an early metal's d and 0.7 for a metal's p."}, "notes": ["Our DFT code projects the states on free atoms' orbitals, made orthogonal by Löwdin's method, and our own script averages over energy, so counts and shares are approximate.", "A shell's centre is the mean energy of the middle 80% of its filled states, over all its element's atoms, and its marks are the means around their 10% and 90% points. Its count includes its share of the bonds, so a formally empty shell has one too.", "Energies are from the Fermi level, and states are counted down to −17 eV. A shell may have gaps between its marks, so its centre is a mean and needn't be a level. Weight in a distant band can pull a mark far out, and the centre too.", "Densities of states are of both spins, and are converged to about 5%, except beside narrow peaks and in dips. Those at the Fermi level are averaged over about 0.1 eV, so beside a steep edge they take in its tail.", "The rest of the states lies in shells that aren't named, such as most elements' outer s, or in no orbital, as between the atoms. Most metals' empty p shells aren't projected on, so their neighbours' counts and shares take in part of that weight.", "The empty d shell of Ca is projected on for the shares, and not for the counts.", "The d shell of Ca is wide enough to take in part of the neighbours' states, so its weight at the Fermi level can be too high."], "values": {"filled_shells": {"Ga 4s": {"electrons_per_atom": 1.0, "centre_eV": -7.13, "lower_mark_eV": -11.1, "upper_mark_eV": -3.5}, "Ga 4p": {"electrons_per_atom": 1.9, "centre_eV": -4.61, "lower_mark_eV": -10.0, "upper_mark_eV": -1.5}, "Ge 4s": {"electrons_per_atom": 1.4, "centre_eV": -8.73, "lower_mark_eV": -11.1, "upper_mark_eV": -4.2}, "Ge 4p": {"electrons_per_atom": 3.3, "centre_eV": -2.96, "lower_mark_eV": -6.7, "upper_mark_eV": -1.0}}, "states_at_the_fermi_level_per_eV_per_atom": 0.14, "mean_states_per_eV_per_atom_in_ranges_from_the_fermi_level": {"−1.5 to 0 eV": 0.31, "−0.3 to 0 eV": 0.12, "0 to 0.3 eV": 0.16, "0 to 1.5 eV": 0.29}, "shares_at_the_fermi_level_percent": {"Ge 4p": 41, "Ga 4s": 19, "Ga 4p": 17, "Ca 3d": 13, "Ge 4s": 5, "the rest": 5}, "states_at_the_fermi_level_per_eV_per_atom_of_its_element": {"Ca 3d": 0.093, "Ga 4s": 0.068, "Ga 4p": 0.062, "Ge 4s": 0.019, "Ge 4p": 0.15}}, "structure": {"cell": {"a": 4.183, "c": 7.146}, "sites": [["Ca", "1a", 0, 0, 0], ["Ga", "2d", "1/3", "2/3", 0.3618], ["Ge", "2d", "1/3", "2/3", 0.7389]], "relaxed_in": "r²SCAN", "starting_structure": "a calculated one from the Alexandria database"}, "ground_state": {"method": "r²SCAN", "program": "our DFT code", "energy_above_hull_meV_per_atom": 35, "magnetic_order": "none"}, "notes_on_the_results": {"notes": ["Within 1.5 eV of the Fermi level the density of states, per eV and atom and averaged over about 0.1 eV, is highest (0.65) at −1.40 eV. Within 1.5 eV of the Fermi level it is lowest (0.11) at −0.25 eV."]}, "run_times": {"this_property": ["Our DFT code, r²SCAN single point with density of states, 2 runs (5 atoms, 500 k-points, 2,916-point k-mesh for the density of states): 25 to 29 s each on 4 vCPUs (AMD EPYC).", "Of these, the runs added for the analysis of the shells (methods run: r²SCAN) used 1.7 vCPU-minutes.", "Of these, the runs added for the analysis of the Fermi level (methods run: r²SCAN) used 1.9 vCPU-minutes.", "A calculation may also rest on runs that weren't added for it."]}}